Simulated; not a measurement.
{"step": "SiCl4* → SiCl3* + Cl*", "covered_by": "PF3*, 2 in the cell, or 1.8 a nm²", "face": "CoSi₂(111)", "about": "Part of a network of reactions for the thermal atomic layer deposition of CoSi2 on itself. The slab was cut from the crystal at rev-vdW-DF2's lattice (a = 5.349 Å), and is 10.7 Å thick, with its lowest 50% of atoms held and Si outermost. In rev-vdW-DF2 it had the lowest surface energy of 18 endings of 9 low-index faces that aren't polar, each in its smallest cell, at chemical potentials midway between those of the film's equilibria with its two neighbouring solids. In rev-vdW-DF2's tests of this slab with Cl, CO and an adatom, a finer k-mesh than the energies' moved an energy of adsorption by up to 0.02 eV (1.6%), a wider cell (where the site was the same) by 0.01 eV (1.2%), and more held layers by 0.09 eV (7.5%), where the percentages are of those energies' mean size.", "method": "Plane-wave PAW DFT in our DFT code. rev-vdW-DF2 made the structures and vibrations, from starts that learned potentials proposed, and r²SCAN+rVV10, optB88-vdW and RPBE are single points on those structures. optB88-vdW is close kin to rev-vdW-DF2, so their agreement shows little. RPBE has no dispersion, so it binds large fragments too weakly, to the slab and to each other. A star marks what is adsorbed. Energies are electronic, with no zero-point energy unless they say so. PET-MAD ran with D3 dispersion. The slab is Co36Si72, with its lowest 54 atoms held, in a cell of 1.12 nm² by 30 Å, with a dipole correction. Its k-mesh is 2×2 shifted for structures and 3×3 shifted for energies, which are extrapolated from a Gaussian smearing of 0.2 eV. Each energy had a search for lower electronic states. rev-vdW-DF2's also tested for a magnet, and the other methods have spin only where it found one. In a bond or a structure the slab's atoms are marked (s) and the layer's (l), and z is from the slab's highest atom under the layer alone. Atoms count as bonded within 1.22 times the sum of their covalent radii plus 0.1 Å, and hollows of different stacking aren't told apart. Wavenumbers are with the slab held still, so by the reduced mass the stretch of a bond to one of its atoms is too low, by up to about half where that atom is much the lighter. The layer is held still too, so the stretch of a heavy atom's bond to one of its light atoms can be several times too low. The layer's copies are spectators, and whatever the equation names is added to them. Every structure has that same count, which stay whole on the slab but are arranged anew, and its energy is taken against the layer alone, as its own search arranged it, which needn't be the lowest way. What is added can squeeze the spectators into the rest of a small cell, which can cost more than on a wide face at this coverage. Only a metal atom that is added, bare or in a complex, may bond to spectators, and not if one of its ligands is their like. Any other bond to one counts as another species, and so as another step. Whether such a layer would form, or last at a process's temperature, isn't tested here. Each reactant and product is at its lowest found, in a cell of its own with the whole layer. But SiCl4* was sought by landing the free molecule, so a lower form may lie behind a barrier. A path may pass through such a form, and the values still count from the given one.", "the_layer_alone_in_rev-vdW-DF2": {"copies_by_their_bonds": {"P to 1 Co": 2}}, "search": "The learned potential PET-MAD began 18 scans and 40 guesses with the bonds half made, tried tops in 80 further arrangements of the spectators, and refined the lowest. DFT tried 3 of its lowest paths, and a lower one may exist. Moves between sites, of the spectators too, are taken to be faster than the step.", "known_errors": ["Against 15 barriers of small molecules on Ru, Rh, Ir and NiAl, derived from measurements (three are those of functionals that match molecular beams, one of them RPBE), the mean absolute error was 0.41 eV (46% of the mean size) in rev-vdW-DF2, 0.50 (55%) in r²SCAN+rVV10, 0.35 (39%) in optB88-vdW and 0.16 (18%) in RPBE. On average rev-vdW-DF2 put the 7 from the gas 0.56 eV (77%) too low, the 5 splittings on the surface 0.29 eV (31%) too low and the 3 recombinations 0.28 eV (22%) too high. In rev-vdW-DF2, 29 differences between them of over 0.2 eV (0.87 on average) were 58% off, and 86% had the right sign. So rev-vdW-DF2 missed our pass mark (0.2 eV and 25%, with differences under 50% off and 85% right in sign). RPBE met it. Trends between faces are barely tested. No measured case had a halogen, a precursor or a large ligand, or was on Mo or a silicide.", "That check is of clean faces. Among spectators only two values were checked, water's binding among O on Ru and CO's barrier to burning among O on Rh (with 0.44 of a layer, against the measured 0.5), and the mean absolute error was 0.18 eV (20% of the mean size) in rev-vdW-DF2, 0.33 (37%) in r²SCAN+rVV10, 0.18 (21%) in optB88-vdW and 0.27 (30%) in RPBE. These are too few for a pass.", "A lower arrangement may exist. A fragment that is no step's reactant has seldom had such a start.", "Of 161 random states and tops on covered faces, a search twice as long from another seed found one lower by over 0.1 eV for 29 (18%), by 1.12 eV at most, and only a higher one for 25. It found one for 1 of the 2 that had none.", "In 14 random cases with no spin in the narrower cells, VASP's r²SCAN+rVV10 gave the saddles' heights over their two ends within 0.008 eV of this program's on average (1.0% of their mean size), and 0.04 eV at worst."], "outcome": "The top is a saddle that was converged on DFT's forces, with a negative curvature along its mode. DFT relaxations from its two sides gave the structures before and after it. Those could stop at 0.05 eV/Å, so either may be a shelf and no true minimum.", "top_above_the_reactants_eV": {"covered": {"rev-vdW-DF2": 1.27, "r²SCAN+rVV10": 1.36, "optB88-vdW": 1.32, "RPBE": 1.63, "range": "0.36 eV, 26% of their mean size (0.09 eV without RPBE)"}, "clean": {"rev-vdW-DF2": 1.06, "r²SCAN+rVV10": 1.06, "optB88-vdW": 1.14, "RPBE": 1.4}}, "top_above_the_free_molecule_eV": {"covered": {"rev-vdW-DF2": 0.78, "r²SCAN+rVV10": 0.86, "optB88-vdW": 0.68, "RPBE": 1.87, "range": "1.19 eV, 114% of their mean size (0.18 eV without RPBE)", "signs": "agree"}, "clean": {"rev-vdW-DF2": 0.66, "r²SCAN+rVV10": 0.64, "optB88-vdW": 0.63, "RPBE": 1.62}}, "rise_of_the_top_from_the_clean_face_eV": {"rev-vdW-DF2": 0.12, "r²SCAN+rVV10": 0.21, "optB88-vdW": 0.05, "RPBE": 0.24, "range": "0.19 eV, 123% of their mean size (0.16 eV without RPBE)", "signs": "agree"}, "rates": {"about": "By transition-state theory, at kT/h over the highest in free energy of the top and the two sides, with no tunnelling, diffusion or count of equivalent paths. Where two fragments meet, a constant is per site, and is to be multiplied by both coverages. The adsorbate's atoms vibrate harmonically on a rigid slab, with imaginary modes and those under 50 cm⁻¹ raised to that, which understates the entropy of what is loosely bound. They leave out the layer's own vibrations and the entropy of its arrangements. The products apart have no energy here, so no rise to them is counted.", "°C": [200, 300, 400], "forward": {"rev-vdW-DF2_zero_point_change_to_the_top_eV": -0.03, "rev-vdW-DF2_prefactor_over_the_top_at_300_°C_per_s": "2.2e+12", "log10_rate_constant_per_s": {"rev-vdW-DF2": [-0.9, 1.5, 3.1], "r²SCAN+rVV10": [-1.9, 0.6, 2.4], "optB88-vdW": [-1.5, 1.0, 2.7], "RPBE": [-4.7, -1.7, 0.4], "range": [3.8, 3.2, 2.7], "range_without_RPBE": [1.0, 0.9, 0.7]}}, "from_the_gas": {"about": "Of an ideal gas that is trapped at every collision, and then either leaves or takes this step, on 15 sites a nm². It assumes a free way to where the path begins, which may be a ready hole in the layer, so the real chance may be orders of magnitude lower.", "collisions_per_site_and_s_at_10_Pa": [6200.0, 5600.0, 5200.0], "log10_chance_per_collision_if_the_way_in_is_free": {"rev-vdW-DF2": [-11.9, -10.3, -9.1], "r²SCAN+rVV10": [-12.8, -11.0, -9.8], "optB88-vdW": [-10.9, -9.4, -8.4], "RPBE": [-23.5, -19.9, -17.3], "range": [12.6, 10.5, 8.9], "range_without_RPBE": [1.9, 1.6, 1.4]}}}, "in_rev-vdW-DF2": {"apart": {"SiCl4*": "it lies clear of the slab", "Cl*": "Cl to 1 Si"}, "along_the_path": {"before": {"eV_against_the_top_on_the_structures_mesh": -1.25, "parting_Cl1–Si2_Å": 2.04, "bonded": "it lies clear of the slab"}, "top": {"eV_against_the_top_on_the_structures_mesh": 0.0, "parting_Cl1–Si2_Å": 2.32, "bonded": "Cl to 1 Si"}, "after": {"eV_against_the_top_on_the_structures_mesh": -1.5, "parting_Cl1–Si2_Å": 3.39, "bonded": "Cl to 1 Si; Si to 1 Co and 2 Si"}}, "at_the_top": {"bonds_to_the_slab_Å": {"Cl1–Si(s)": [2.33]}, "own_bonds_Å": {"Cl1–Si2": 2.32, "Si2–Cl3": 2.07, "Si2–Cl4": 2.06, "Si2–Cl5": 2.08}, "bader_charge_e": -0.34, "bader_charges_e": {"Cl1": -0.65, "Si2": 2.42, "Cl3": -0.69, "Cl4": -0.71, "Cl5": -0.7}, "work_function_eV": {"the_layer_alone": 5.28, "with_it": 5.35}, "wavenumbers_cm-1": "127i 20 27 41 51 77 116 143 166 194 221 257 421 494 546", "to_the_nearest_spectators_Å": ["Cl1–F(l) 3.32", "Cl5–F(l) 3.71"], "structure_Å": "Cl1 0.00 0.00 2.26; Si2 1.47 1.69 2.89; Cl3 1.78 0.63 4.64; Cl4 0.08 3.17 3.20; Cl5 3.32 2.64 2.82; Si(s) -0.44 0.21 -0.02; F(l) -3.04 -1.29 2.59; F(l) 5.93 5.27 2.57"}}, "notes": ["In RPBE the reactant lies above the free molecule at this structure, so barriers and rates from that state mean little there."], "run_times": ["a search for a fragment's layers with the learned potential PET-MAD (144 atoms): 6,274 s on 16 vCPUs (AMD EPYC).", "anneals by molecular dynamics, and relaxations with a learned potential, and not DFT (116 atoms): 152 s on one shared H100.", "relaxations with a learned potential, and not DFT (116 atoms): 1 s on one shared H100.", "rev-vdW-DF2 relaxation of a slab in our DFT code, 3 runs (116 atoms): 50 to 92 s each on 16 vCPUs (AMD EPYC).", "rev-vdW-DF2 single point on a slab in our DFT code, with a search for lower electronic states, 4 runs (116 to 121 atoms): 32 to 415 s each on 16 vCPUs (AMD EPYC).", "a search for a fragment's poses with the learned potential PET-MAD (113 atoms): 626 s on 16 vCPUs (AMD EPYC).", "a search for a step's saddles with the learned potential PET-MAD, 2 runs (113 to 121 atoms): 2,436 to 2,682 s each on 16 vCPUs (AMD EPYC, Intel Xeon).", "a search for a fragment's poses among spectators with the learned potential PET-MAD (121 atoms): 405 s on 16 vCPUs (AMD EPYC).", "rev-vdW-DF2 search for a saddle and its ends in our DFT code, with the learned potential PET-MAD choosing the steps (121 atoms): 1,584 s on 16 vCPUs (Intel Xeon).", "r²SCAN+rVV10 single point on a slab in our DFT code, with a search for lower electronic states, 2 runs (116 to 121 atoms): 248 to 388 s each on 16 vCPUs (AMD EPYC).", "optB88-vdW single point on a slab in our DFT code, with a search for lower electronic states, 2 runs (116 to 121 atoms): 61 to 139 s each on 16 vCPUs (AMD EPYC).", "RPBE single point on a slab in our DFT code, with a search for lower electronic states, 2 runs (116 to 121 atoms): 74 to 116 s each on 16 vCPUs (AMD EPYC, Intel Xeon).", "rev-vdW-DF2 force constants of an adsorbate by finite differences in our DFT code (121 atoms): 970 s on 16 vCPUs (Intel Xeon)."]}